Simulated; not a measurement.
{"formula": "BaTiO3", "space_group": "P4mm", "property": "point defect", "of": {"defect": "Al on Ti's site"}, "method": {"name": "HSE06 supercell at one k-point, with the atoms relaxed from where r²SCAN left them after a search in PBEsol, and corrected for its size, with r²SCAN's changes of energy in a larger supercell of 130 atoms", "program": "VASP 6.6.1, with our DFT code for the band gap and the permittivities, and pydefect 0.10.1 for the correction", "known_error": "Only two deep acceptors' levels were checked, which were 0.06 and 0.13 eV deeper than measured; it binds localised holes less deeply than our study in r²SCAN, by up to 2 eV in the widest gaps; those tests had no larger supercell and no relaxation in the hybrid."}, "notes": ["This Al has no valence electron left to give once the defect's charge is −1, so at +1 the further holes are on the host's atoms, some of which may have formed a new bond. Only the nearest neighbours are listed, so longer bonds may be left out.", "In such a compound of Ti, HSE06's gap may be too wide as well as too narrow, and the levels' depths err with it.", "The remaining notes are on the crystal's structure and ground state.", "The gap in r²SCAN is typically 20 to 30% too narrow, by our tests."], "caution": "Some of these results are doubtful; see the notes after them.", "values": {"host_band_gap_eV": 3.35, "stable_charges": [1, -1], "transition_levels": [{"charges": "+1/-1", "above_valence_band_eV": 0.66, "below_conduction_band_eV": 2.7}]}, "structure": {"cell": {"a": 3.972, "c": 4.113}, "sites": [["Ba", "1a", 0, 0, 0], ["Ti", "1b", 0.5, 0.5, 0.4819], ["O", "1b", 0.5, 0.5, 0.0391], ["O", "2c", 0.5, 0, 0.5222]], "relaxed_in": "r²SCAN", "starting_structure": "a measured one from the Crystallography Open Database"}, "ground_state": {"method": "r²SCAN", "program": "our DFT code", "energy_above_hull_meV_per_atom": 0, "magnetic_order": "none"}, "notes_on_the_results": {"notes": ["By its imaginary polar vibration the perfect crystal would distort at 0 K, and these numbers are for the undistorted form.", "Charges from +1 to −1 were calculated, in a supercell of 60 atoms whose images lie 9.8 Å apart. There, at one mean-value k-point, away from Γ, VASP relaxed nine defect structures with PBEsol, and then, with r²SCAN, the best at each charge that the defect held. A relaxation stops, often at its first step in the second functional, once it is predicted to gain under 4 meV more in the first or 8 meV in the second, and that gain is counted. One that runs out of steps may have up to 50 meV left. The size correction (after Kumagai and Oba) uses a static permittivity taken as 21 to over 200 by axis. In our DFT code's perturbation theory with r²SCAN a polar vibration is imaginary, at 129i cm⁻¹, so the crystal has no static permittivity of its own, and that vibration is taken as real and very soft.", "VASP then relaxed the perfect cell and three of the defect's structures in HSE06, on the same lattice. The perfect cell's atoms moved by up to 0.02 Å, which gained 0.09 eV, and the defect's structures were given the same moves beforehand. The valence-band top is the perfect cell's highest level, moved by r²SCAN's step from its k-point to the true top. The gap of 3.35 eV is HSE06's by our DFT code on r²SCAN's structure, plus the 0.04 eV by which relaxing widened it at the cell's k-point.", "With r²SCAN, VASP also relaxed the states that are stable or nearly so in a larger supercell, of 130 atoms whose images lie 12.6 Å apart, and corrected them likewise. That changed their energies by 0.00 eV at +1, −0.03 eV at 0 and +0.06 eV at −1. HSE06 wasn't run in that cell, and its energies at those charges are given the same changes.", "As the Fermi level rises through the gap, the defect's charge goes from +1 to −1. (+1/−1) lies 0.66 eV above the valence-band top and 2.70 eV below the conduction-band bottom. It takes more than one electron at once (negative U), and there the charge 0 lies 0.24 eV higher.", "Counting from the valence-band top, the study from r²SCAN's energies, in HSE06's gap of 3.31 eV on r²SCAN's structure, has (+1/0) unsettled at 0.46 eV; (0/−1) at 0.57 eV. That study's energy at a charge of 0 isn't plain r²SCAN's, whose self-interaction tends to spread a carrier. The trapped hole's energy is taken from its orbital, as calculated in the same structure without that carrier.", "At a charge of −1, it has 6 O at 1.89 to 2.28 Å, where Ti had 6 O at 1.79 to 2.33 Å. At a charge of +1, it has 6 O at 1.80 to 2.07 Å, where Ti had 5 O at 1.79 to 2.00 Å, and lies 0.5 Å off the site.", "The defect's own relaxation in HSE06 gained 0.06 eV at +1, 0.04 eV at 0 and 0.02 eV at −1. With self-interaction taken out, the study in r²SCAN traps a hole 0.57 eV from the valence-band top, at a charge of 0. Methods can differ by half an eV or more on such a carrier, even on one structure.", "The following capture's numbers are only for information, and aren't settled, since one of its two states isn't counted as stable. At a charge of 0 the defect can capture an electron from the conduction-band bottom, which frees 2.93 eV. The atoms then move, by 2.4 amu^½ Å in mass-weighted distance, and give 1.10 eV to phonons, so the emission peaks at 1.84 eV. Of that relaxation, 0.39 eV is the correction for the cell's size, mostly for the ions' polarisation beyond it. The motion and its forces are only those within the cell. By the forces that set off that motion, the phonons' mean energy is 56 meV, and so the Huang–Rhys factor is 20. That makes the band 0.58 eV wide at half its height in the cold, and 0.65 eV at 300 K. The two states' parabolas cross 0.77 eV up, which is the classical barrier to capture without light. Any error in HSE06's gap passes into these energies. This capture is at the level (0/−1), 0.42 eV above the valence-band top and 2.93 eV below the conduction-band bottom. That isn't among the levels above, since the state at a charge of 0 misses being stable by 0.24 eV where it comes nearest. In that state, with one unpaired electron and 72% of the atoms' spin on one O, it has 6 O at 1.92 to 2.03 Å, where Ti had 5 O at 1.79 to 2.00 Å.", "Another form of this crystal is 2 meV per atom lower, so this one may be unstable to a distortion that this supercell can't hold."]}, "run_times": {"this_property": ["Our DFT code, r²SCAN single point (5 atoms, 128 k-points): 5 s on 4 vCPUs (AMD EPYC).", "Our DFT code, HSE06 single point (5 atoms, 128 k-points): 11 s on 16 vCPUs (AMD EPYC).", "Our DFT code, r²SCAN single point with band energies (5 atoms, 250 k-points, bands at 4 k-points): 5 s on 4 vCPUs (AMD EPYC).", "Our DFT code, r²SCAN DFPT Γ-point phonons, permittivity and Born charges with their ground state (5 atoms, 250 k-points, further k-points of its own for the field's response): 31 s on 4 vCPUs (Intel Xeon).", "pydefect, finite-size charge corrections, 23 runs: 1 to 4 s each on 4 vCPUs, summing to 59 s.", "Its runs, timed or not, include those on the perfect crystal, and the semilocal search for the defect's structures."]}}